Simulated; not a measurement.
{"formula": "KPbHgCl5", "space_group": "C2/c", "property": "orbital make-up of the electronic states", "method": {"name": "r²SCAN+rVV10, with Löwdin's projections of the states", "program": "our DFT code", "known_error": "In our tests on 61 crystals, our DFT code and VASP agreed within 0.05 eV on a centre and 1 point on a share nine times in ten, but another choice of orbitals often changes a share by 10 to 60% of itself, and typically moves a centre by 0.1 eV, or by 0.3 for an early metal's d and 0.7 for a metal's p."}, "notes": ["Our DFT code projects the states on free atoms' orbitals, made orthogonal by Löwdin's method, and our own script averages over energy, so counts and shares are approximate.", "A shell's centre is the mean energy of the middle 80% of its filled states, over all its element's atoms, and its marks are the means around their 10% and 90% points. Its count includes its share of the bonds, so a formally empty shell has one too.", "Energies are from the valence-band top, and states are counted down to −17 eV. A shell may have gaps between its marks, so its centre is a mean and needn't be a level. Weight in a distant band can pull a mark far out, and the centre too.", "The shares of the highest filled and the lowest empty state are means over any states that are degenerate with them. Those within 0.3 eV can differ, since a flatter band nearby can outweigh that state.", "These states are calculated without spin–orbit coupling, which would split Hg 5d and Pb 6p.", "The remaining notes are on the crystal's structure and ground state.", "Without spin–orbit coupling, the gap in r²SCAN+rVV10 of a halide of Tl or Pb is typically about 10% too narrow.", "With spin–orbit coupling a gap in r²SCAN+rVV10 is usually too narrow, so it needn't be nearer the real one than the gap without."], "caution": "Some of these results are doubtful; see the notes after them.", "values": {"filled_shells": {"K 3p": {"electrons_per_atom": 6.0, "centre_eV": -12.1, "lower_mark_eV": -12.1, "upper_mark_eV": -12.1}, "Pb 6s": {"electrons_per_atom": 2.0, "centre_eV": -5.88, "lower_mark_eV": -7.9, "upper_mark_eV": -0.3}, "Pb 6p": {"electrons_per_atom": 1.2, "centre_eV": null, "lower_mark_eV": null, "upper_mark_eV": -1.9}, "Hg 5d": {"electrons_per_atom": 10.0, "centre_eV": -5.76, "lower_mark_eV": -6.0, "upper_mark_eV": -3.7}, "Cl 3p": {"electrons_per_atom": 5.6, "centre_eV": -1.9, "lower_mark_eV": -4.0, "upper_mark_eV": -0.9}}, "shares_within_0.3_eV_of_the_valence_band_top_percent": {"Cl 3p": 76, "Pb 6s": 20, "Hg 5d": 1, "Pb 6p": 1, "the rest": 1}, "shares_within_0.3_eV_of_the_conduction_band_bottom_percent": {"Cl 3p": 29, "Pb 6p": 10, "the rest": 60}, "shares_of_the_highest_filled_state_percent": {"Cl 3p": 76, "Pb 6s": 22, "Hg 5d": 1, "the rest": 1}, "shares_of_the_lowest_empty_state_percent": {"Cl 3p": 24, "Pb 6p": 18, "the rest": 57}}, "structure": {"cell": {"a": 8.991, "b": 12.312, "c": 9.911, "beta": 112.49}, "sites": [["K", "4e", 0, 0.3533, 0.25], ["Pb", "4a", 0, 0, 0], ["Hg", "4e", 0, 0.6812, 0.25], ["Cl", "4e", 0, 0.1046, 0.25], ["Cl", "8f", 0.1359, 0.2101, 0.6184], ["Cl", "8f", 0.17, 0.4418, 0.9568]], "relaxed_in": "r²SCAN+rVV10", "starting_structure": "a calculated one from the Alexandria database"}, "ground_state": {"method": "r²SCAN+rVV10", "program": "our DFT code", "energy_above_hull_meV_per_atom": 80, "magnetic_order": "none"}, "notes_on_the_results": {"notes": ["Part of Pb 6p lies far down, among the s bands, which pull its lower mark down to −14.4 eV, and can pull its centre too, which comes out at −4.58 eV, so neither is given as a value.", "The highest energy at which K 3p holds most of the states is −12.06 eV, and the next band begins 4.80 eV above that.", "The rest of the states lies in shells that aren't named, such as most elements' outer s, or in no orbital, as between the atoms. At the conduction-band bottom it is so large that the named shells are a poor description. Most metals' empty p shells aren't projected on, so their neighbours' counts and shares take in part of that weight."]}, "run_times": {"this_property": ["Our DFT code, r²SCAN+rVV10 single point with density of states (16 atoms, 48 k-points, 384-point k-mesh for the density of states): 69 s on 16 vCPUs (Intel Xeon)."]}}